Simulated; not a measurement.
{"material": "amorphous SiO₂/largely crystalline HfO₂ with an oxide layer of 75% Ta and 25% Pm", "family": "dipole layers between amorphous silica and largely crystalline hafnia", "design": {"dopant": "Pm", "codopant": "Ta", "share": 75}, "added_cations_1e14_per_cm2": {"Pm": 1.81, "Ta": 5.44}, "method": "Learned potentials made this structure. NEP89 quenched the two films, and PET-MAD relaxed them, and then, with every mass set to 25 u, melted the middle of the stack at 5000 K, held it at 3200 K for 4.5 ps, cooled it to 1400 K in 9 ps and then to 100 K, and relaxed it. r²SCAN in our DFT code at 500 eV (PAW, Γ point, dipole correction) then relaxed it for up to 12 steps, towards 0.12 eV/Å. Atoms tagged 0 stayed where the potentials put them, and those tagged 2 moved as one body. The undoped stacks' and crystalline oxides' values were calculated beforehand in our DFT code, with the same PAW files. A threshold shift is the vacuum step of a blank, which is the same stack with a layer of HfO₂, less this stack's. The learned potential is poor for open 4f shells, so it melted La in place of Pm, and only the DFT relaxation tells the two apart. There Pm is trivalent, with its 4f electrons held in the core, so their levels are left out of the gap.", "check_against_measurements": "This method missed its check: for six elements, differences between mean shifts were 0.32 V off, where 0.25 was allowed and predicting no change gives 0.44. That supports a large change's direction, and not its size. The other quantities are unchecked. No measured shift was compared for Pm.", "limits": "There is no silicon channel, gate metal or fixed charge, and the layer was put at the interface by hand. The potentials have no explicit long-range electrostatics. PET-MAD's energies favour large dipoles more than r²SCAN's do, so it probably exaggerates differences between layers. The slab's free faces can set its gap. The melt's height is fixed by an assumed volume for each oxide, which the added thickness mostly repeats.", "note": "This is one small glass. Its step scatters from glass to glass by 0.6 to 1.2 V, depending on the layer, so only the mean of many is a prediction. A state's shares are as our DFT code divides it among the atoms, and another division would give other shares.", "caution": "Some of these results are doubtful; see the notes after them.", "zero_of_the_shifts": "The blank only adds HfO₂ to HfO₂, which should shift nothing, yet its vacuum step lies 0.26 ± 0.05 V from that of the stack with no layer, for an unknown cause. So the zero of these shifts is unsure by about that much, and those from the blank were mostly more negative than the measured ones. This layer's mean shift is negative from the blank and positive from the stack with no layer, so the calculation doesn't show which way it moves a threshold.", "threshold_shift_of_all_cells_V": {"mean": -0.23, "standard_error": 0.068, "cells": 128, "mean_from_the_stack_with_no_layer": 0.035}, "r2SCAN": {"vacuum_step_hafnia_less_silica_eV": -1.623, "slab_gap_eV": 3.754, "highest_filled_state_shares": {"O": 0.95, "Si": 0.0, "Hf": 0.02, "Ta": 0.01, "Pm": 0.01}, "lowest_empty_state_shares": {"O": 0.4, "Si": 0.0, "Hf": 0.59, "Ta": 0.0, "Pm": 0.0}, "threshold_shift_V": 0.855, "largest_force_left_eV_per_angstrom": 0.081, "dopants": {"Pm": {"effective_coordination_number": 5.34, "oxygen_bond_angstrom": 2.366, "share_of_its_oxygens_on_Si": 0.55, "share_of_its_oxygens_on_Hf": 0.09}, "Ta": {"effective_coordination_number": 4.5, "oxygen_bond_angstrom": 1.902, "share_of_its_oxygens_on_Si": 0.33, "share_of_its_oxygens_on_Hf": 0.38}}, "Si_O_Si_bridges": 42, "oxygens_on_one_Si": 12, "O_O_bonds": 0}, "structure_from_the_learned_potentials": {"cell_angstrom": [10.5, 10.5, 30.0], "elements": "O Si Si O O Si Si O O Si O O O O O O Si Si O O O O O Si O O O O O Si O O Si Si Si O O O O O Si O Si O O Si O Si O O O O O O Si Si Si O Si O Si O O O O O Si Si Si O O O O O Hf O O O O O Hf O Hf O Hf O O O O Hf O O O O O Hf O Hf Hf O Hf O O Hf Hf O O O O Hf O O Hf O O Hf Hf O Hf Hf O Hf Hf O O O Hf O O O O Hf O Hf O O Hf Hf O O O O O O O O O O O O Ta O O O O Ta Pm O Ta O O O O O O Ta Ta Pm O Ta", "tags": "10001001011011011111001100001111101001110010110010011001110010110010011122221221212122121122222112222121121211221221121211111121211221122211111111111111111111111111111111", "positions_angstrom": [[4.578, 2.912, 11.462], [0.858, 0.258, 6.654], [0.683, 7.931, 6.306], [0.767, 7.976, 7.936], [0.704, 5.346, 13.352], [5.648, 7.048, 6.56], [1.409, 3.101, 6.719], [3.144, 7.57, 13.799], [6.904, 7.275, 5.508], [1.285, 1.47, 13.266], [10.255, 8.849, 12.646], [8.52, 2.298, 8.181], [2.807, 1.726, 13.819], [4.798, 0.805, 18.348], [2.857, 6.079, 8.026], [3.454, 0.775, 10.327], [6.534, 7.506, 14.513], [3.543, 1.066, 15.1], [9.673, 7.132, 10.941], [2.019, 9.018, 10.185], [10.346, 3.455, 6.461], [1.143, 9.414, 5.772], [3.152, 5.184, 12.164], [9.506, 8.729, 11.213], [4.306, 6.373, 5.905], [8.108, 4.556, 6.96], [7.948, 8.412, 7.593], [8.141, 2.042, 5.708], [8.072, 9.439, 11.532], [7.218, 2.347, 9.193], [0.801, 2.844, 12.515], [0.757, 5.324, 9.479], [4.061, 8.89, 13.566], [8.178, 8.204, 5.972], [7.082, 10.473, 10.784], [1.36, 10.481, 8.177], [1.685, 6.778, 5.778], [5.794, 0.556, 11.574], [6.474, 9.532, 9.585], [5.575, 8.354, 13.554], [8.206, 0.493, 6.262], [6.148, 6.028, 7.709], [10.327, 4.091, 12.784], [6.993, 0.261, 7.357], [5.54, 5.371, 11.19], [2.611, 10.176, 11.17], [1.627, 2.932, 8.306], [8.802, 3.104, 6.785], [10.028, 9.437, 9.858], [5.395, 8.51, 7.29], [6.852, 3.969, 9.211], [9.592, 4.61, 11.346], [3.646, 9.431, 12.13], [9.749, 0.4, 6.776], [2.838, 5.842, 6.432], [4.829, 1.545, 10.661], [9.842, 5.726, 10.16], [6.053, 5.949, 14.625], [6.639, 9.308, 8.025], [1.596, 1.596, 6.086], [4.221, 4.481, 11.161], [2.412, 4.269, 6.146], [4.021, 10.058, 14.681], [7.873, 1.347, 10.337], [9.667, 7.594, 5.783], [8.064, 9.692, 5.267], [2.128, 4.666, 8.873], [0.899, 9.18, 9.027], [7.376, 5.182, 8.277], [8.587, 5.831, 9.144], [9.062, 3.755, 13.697], [5.657, 1.804, 9.255], [4.588, 6.548, 22.922], [4.258, 8.297, 24.733], [3.11, 10.048, 24.307], [7.067, 4.798, 24.686], [5.89, 4.878, 20.989], [9.511, 8.301, 24.73], [7.11, 10.051, 22.727], [8.478, 4.83, 20.783], [0.446, 1.298, 23.2], [1.318, 0.286, 18.76], [5.702, 4.797, 23.208], [9.489, 9.964, 19.589], [3.112, 3.047, 24.304], [1.815, 4.803, 24.683], [0.563, 8.288, 17.894], [7.116, 6.542, 22.725], [1.862, 6.356, 15.631], [7.725, 10.014, 20.756], [4.586, 3.048, 22.914], [4.584, 10.05, 22.922], [9.837, 6.551, 22.917], [1.813, 1.298, 24.673], [9.51, 4.803, 24.733], [1.788, 10.123, 20.6], [5.948, 8.463, 21.066], [8.366, 6.548, 24.31], [5.701, 1.3, 23.211], [9.508, 1.294, 24.728], [8.364, 3.049, 24.315], [1.446, 0.396, 12.033], [1.86, 3.052, 22.72], [2.407, 2.869, 20.548], [4.54, 4.778, 19.086], [7.116, 3.048, 22.728], [6.04, 0.915, 20.957], [9.836, 3.052, 22.924], [0.724, 1.319, 21.106], [10.027, 1.501, 19.295], [9.83, 10.048, 22.912], [7.069, 8.298, 24.678], [9.81, 4.774, 19.117], [1.86, 10.045, 22.719], [1.865, 6.547, 22.72], [7.384, 3.105, 20.555], [7.218, 6.528, 20.594], [4.255, 1.302, 24.732], [0.912, 10.437, 16.79], [3.112, 6.547, 24.308], [0.311, 1.063, 14.476], [4.764, 10.108, 19.942], [2.432, 6.705, 20.545], [6.876, 9.457, 18.934], [3.038, 4.784, 20.938], [6.14, 3.19, 19.032], [0.451, 4.802, 23.205], [3.331, 0.925, 20.694], [1.817, 8.3, 24.677], [10.447, 5.27, 17.304], [0.816, 8.352, 21.093], [8.364, 10.047, 24.309], [7.066, 1.302, 24.687], [9.949, 7.975, 19.637], [3.557, 4.526, 14.68], [4.257, 4.794, 24.727], [0.45, 8.302, 23.202], [5.698, 8.299, 23.208], [6.171, 3.522, 13.617], [4.73, 2.071, 15.624], [0.582, 6.153, 19.98], [8.536, 1.429, 20.784], [8.506, 8.109, 21.067], [8.734, 3.075, 18.89], [2.528, 0.844, 16.317], [8.42, 10.05, 14.794], [0.528, 8.901, 15.432], [6.939, 3.438, 16.147], [6.56, 8.062, 16.038], [7.146, 1.096, 17.084], [0.396, 6.904, 16.551], [8.641, 6.614, 18.95], [3.258, 8.728, 20.439], [4.856, 4.381, 17.105], [9.342, 7.074, 15.566], [9.437, 8.658, 14.352], [8.604, 1.918, 15.37], [3.469, 3.13, 18.972], [5.727, 2.132, 17.455], [6.045, 6.523, 18.845], [3.355, 4.317, 9.795], [0.686, 3.308, 19.582], [3.298, 6.309, 18.871], [4.45, 8.779, 18.074], [7.915, 7.465, 13.651], [6.077, 8.144, 17.872], [2.514, 5.782, 13.848], [7.293, 5.11, 12.537], [9.995, 1.224, 17.21], [5.435, 4.158, 15.214]]}, "structure_after_r2SCAN": {"cell_angstrom": [10.5, 10.5, 30.0], "elements": "O Si Si O O Si Si O O Si O O O O O O Si Si O O O O O Si O O O O O Si O O Si Si Si O O O O O Si O Si O O Si O Si O O O O O O Si Si Si O Si O Si O O O O O Si Si Si O O O O O Hf O O O O O Hf O Hf O Hf O O O O Hf O O O O O Hf O Hf Hf O Hf O O Hf Hf O O O O Hf O O Hf O O Hf Hf O Hf Hf O Hf Hf O O O Hf O O O O Hf O Hf O O Hf Hf O O O O O O O O O O O O Ta O O O O Ta Pm O Ta O O O O O O Ta Ta Pm O Ta", "tags": "10001001011011011111001100001111101001110010110010011001110010110010011122221221212122121122222112222121121211221221121211111121211221122211111111111111111111111111111111", "positions_angstrom": [[4.445, 2.789, 11.476], [0.858, 0.258, 6.654], [0.683, 7.931, 6.306], [0.767, 7.976, 7.936], [0.674, 5.108, 13.453], [5.648, 7.048, 6.56], [1.409, 3.101, 6.719], [2.939, 7.464, 13.818], [6.904, 7.275, 5.508], [1.213, 1.347, 13.245], [10.202, 8.747, 12.745], [8.52, 2.298, 8.181], [2.653, 1.67, 13.976], [4.793, 0.578, 18.453], [2.857, 6.079, 8.026], [3.52, 0.606, 10.324], [6.499, 7.268, 14.653], [3.422, 0.894, 15.17], [9.7, 7.106, 10.954], [2.04, 8.934, 10.151], [10.346, 3.455, 6.461], [1.143, 9.414, 5.772], [3.174, 5.053, 12.283], [9.526, 8.692, 11.266], [4.306, 6.373, 5.905], [8.108, 4.556, 6.96], [7.948, 8.412, 7.593], [8.141, 2.042, 5.708], [8.092, 9.421, 11.554], [7.228, 2.351, 9.214], [0.744, 2.691, 12.415], [0.743, 5.27, 9.54], [3.972, 8.698, 13.595], [8.178, 8.204, 5.972], [7.116, 10.457, 10.794], [1.36, 10.481, 8.177], [1.685, 6.778, 5.778], [5.834, 0.529, 11.598], [6.504, 9.526, 9.588], [5.437, 8.065, 13.77], [8.206, 0.493, 6.262], [6.148, 6.028, 7.709], [10.267, 3.912, 12.8], [6.993, 0.261, 7.357], [5.602, 5.176, 11.334], [2.689, 10.013, 11.182], [1.627, 2.932, 8.306], [8.802, 3.104, 6.785], [10.065, 9.428, 9.925], [5.395, 8.51, 7.29], [6.852, 3.969, 9.211], [9.514, 4.588, 11.425], [3.733, 9.2, 12.095], [9.749, 0.4, 6.776], [2.838, 5.842, 6.432], [4.835, 1.464, 10.672], [9.817, 5.682, 10.212], [6.129, 5.678, 14.747], [6.639, 9.308, 8.025], [1.596, 1.596, 6.086], [4.223, 4.385, 11.234], [2.412, 4.269, 6.146], [3.904, 9.934, 14.63], [7.894, 1.343, 10.346], [9.667, 7.594, 5.783], [8.064, 9.692, 5.267], [2.134, 4.672, 8.906], [0.899, 9.18, 9.027], [7.376, 5.182, 8.277], [8.594, 5.804, 9.158], [9.004, 3.522, 13.708], [5.671, 1.796, 9.288], [4.618, 6.274, 23.113], [4.288, 8.023, 24.924], [3.14, 9.774, 24.498], [7.097, 4.524, 24.877], [5.928, 4.599, 21.16], [9.541, 8.026, 24.921], [7.14, 9.777, 22.918], [8.516, 4.584, 20.951], [0.476, 1.024, 23.391], [1.338, 0.042, 18.983], [5.732, 4.523, 23.399], [9.484, 9.707, 19.743], [3.142, 2.773, 24.495], [1.845, 4.529, 24.874], [0.542, 8.047, 18.058], [7.146, 6.268, 22.916], [1.779, 6.207, 15.728], [7.746, 9.754, 20.941], [4.616, 2.774, 23.104], [4.614, 9.776, 23.113], [9.867, 6.277, 23.108], [1.843, 1.024, 24.864], [9.54, 4.529, 24.924], [1.832, 9.865, 20.817], [5.986, 8.14, 21.263], [8.396, 6.274, 24.501], [5.731, 1.026, 23.402], [9.538, 1.02, 24.919], [8.394, 2.775, 24.506], [1.554, 0.232, 12.088], [1.89, 2.778, 22.911], [2.421, 2.614, 20.727], [4.573, 4.492, 19.23], [7.146, 2.774, 22.919], [6.057, 0.612, 21.13], [9.866, 2.778, 23.115], [0.734, 1.052, 21.297], [10.032, 1.253, 19.476], [9.86, 9.774, 23.103], [7.099, 8.024, 24.869], [9.83, 4.536, 19.285], [1.89, 9.771, 22.91], [1.895, 6.273, 22.911], [7.413, 2.87, 20.717], [7.214, 6.3, 20.778], [4.285, 1.028, 24.923], [0.914, 10.121, 17.065], [3.142, 6.273, 24.499], [0.117, 0.953, 14.337], [4.784, 9.886, 20.043], [2.467, 6.439, 20.716], [6.865, 9.204, 19.126], [3.057, 4.522, 21.133], [6.169, 2.884, 19.19], [0.481, 4.528, 23.396], [3.362, 0.678, 20.868], [1.847, 8.026, 24.868], [10.404, 5.082, 17.465], [0.851, 8.092, 21.277], [8.394, 9.773, 24.5], [7.096, 1.028, 24.878], [9.963, 7.722, 19.831], [3.567, 4.474, 14.853], [4.287, 4.52, 24.918], [0.48, 8.027, 23.393], [5.728, 8.025, 23.399], [6.048, 3.312, 13.64], [4.646, 1.847, 15.729], [0.609, 5.897, 20.162], [8.551, 1.18, 20.957], [8.546, 7.856, 21.273], [8.76, 2.83, 19.056], [2.437, 0.561, 16.392], [8.333, 9.883, 14.901], [0.409, 8.744, 15.595], [6.966, 3.148, 16.134], [6.58, 7.809, 16.179], [7.161, 0.878, 17.182], [0.314, 6.707, 16.658], [8.64, 6.388, 19.14], [3.295, 8.484, 20.585], [4.929, 4.035, 17.265], [9.295, 6.866, 15.619], [9.368, 8.506, 14.438], [8.673, 1.636, 15.497], [3.478, 2.866, 19.156], [5.735, 1.909, 17.552], [6.059, 6.267, 19.012], [3.368, 4.38, 9.843], [0.696, 3.052, 19.77], [3.327, 6.028, 19.045], [4.48, 8.507, 18.212], [7.843, 7.307, 13.722], [6.11, 7.881, 18.025], [2.465, 5.626, 13.936], [7.28, 4.914, 12.739], [10.017, 0.954, 17.348], [5.423, 3.876, 15.278]]}, "notes_on_the_results": {"known_limit": "Where our DFT code holds a lanthanide's 4f shell in the core, it uses pslibrary's PAW files with an added f projector. That projector was set by agreement with VASP, so a repeat in VASP isn't wholly independent. "}, "run_times": ["melt and quench of 2 cells with the learned potential PET-MAD, 64 runs (170 atoms): 2,063 to 6,745 s each on 4 vCPUs (AMD EPYC, Intel Xeon).", "r²SCAN relaxation in our DFT code, 128 runs (170 atoms): 132 to 729 s each on 16 vCPUs (AMD EPYC, Intel Xeon).", "HSE06 single point in our DFT code, 4 runs (170 atoms): 686 to 1,830 s each on 16 vCPUs (AMD EPYC, Intel Xeon)."]}